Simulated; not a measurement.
{"formula": "Ba8Al10O5(BO3)12", "space_group": "P-1", "property": "point defect", "of": {"defect": "O vacancy", "site": ["O", "2i", 0.3243, 0.2898, 0.0887]}, "method": {"name": "DD-RSH-CAM supercell at one k-point, with the atoms held where r²SCAN left them after a search in PBEsol, and corrected for its size", "program": "VASP 6.6.1, with our DFT code for the band gap and the permittivities, and pydefect 0.10.1 for the correction", "known_error": "Seven anion vacancies' levels were 0.2 eV from measured ones on average."}, "notes": ["Charges from +2 to −4 were calculated, in a supercell of 71 atoms whose images lie 9.3 Å apart. There, at one mean-value k-point, away from Γ, VASP relaxed 16 defect structures with PBEsol, and then, with r²SCAN, the best at each charge that the defect held. A relaxation stops, often at its first step in the second functional, once it is predicted to gain under 4 meV more in the first or 8 meV in the second, and that gain is counted. One that runs out of steps may have up to 50 meV left. The size correction (after Kumagai and Oba) uses a static permittivity of 7.8 to 8.7 by axis. Of three sites it is on the one that is lowest at a charge of +2, by 0.13 and 0.97 eV in PBEsol. Its other charges were started only there, and on another site its levels may differ. Of the 21 sites that O has, only three were calculated.", "A charge more negative than −2 would be unusual for this defect, and isn't counted.", "Only the nearest neighbours are listed, so longer bonds may be left out.", "The remaining notes are on the crystal's structure and ground state.", "The gap in r²SCAN is typically 20 to 30% too narrow, by our tests."], "caution": "Some of these results are doubtful; see the notes after them.", "values": {"host_band_gap_eV": 8.64, "stable_charges": [2, 0, -1], "further_charges_may_be_stable": true, "transition_levels": [{"charges": "+2/0", "above_valence_band_eV": 4.81, "below_conduction_band_eV": 3.83}, {"charges": "0/-1", "above_valence_band_eV": 7.81, "below_conduction_band_eV": 0.83}]}, "structure": {"cell": {"a": 9.255, "b": 9.823, "c": 11.109, "alpha": 76.17, "beta": 73.37, "gamma": 78.04}, "sites": [["Ba", "2i", 0.2764, 0.448, 0.8558], ["Ba", "2i", 0.2891, 0.5565, 0.443], ["Ba", "2i", 0.2897, 0.072, 0.4465], ["Ba", "2i", 0.3041, 0.9251, 0.8476], ["Al", "2i", 0.0481, 0.1605, 0.0073], ["Al", "2i", 0.0797, 0.292, 0.7068], ["Al", "2i", 0.0839, 0.7888, 0.7035], ["Al", "2i", 0.3696, 0.863, 0.2045], ["Al", "2i", 0.3973, 0.3659, 0.1866], ["B", "2i", 0.0605, 0.9243, 0.3369], ["B", "2i", 0.0685, 0.426, 0.3344], ["B", "2i", 0.3195, 0.151, 0.0915], ["B", "2i", 0.3823, 0.6585, 0.0601], ["B", "2i", 0.401, 0.2154, 0.6562], ["B", "2i", 0.4035, 0.7153, 0.645], ["O", "1a", 0, 0, 0], ["O", "2i", 0.0344, 0.562, 0.3595], ["O", "2i", 0.0372, 0.0622, 0.3529], ["O", "2i", 0.053, 0.6355, 0.6663], ["O", "2i", 0.0594, 0.1353, 0.6659], ["O", "2i", 0.0593, 0.2857, 0.8665], ["O", "2i", 0.0746, 0.7686, 0.8643], ["O", "2i", 0.2041, 0.8472, 0.3304], ["O", "2i", 0.214, 0.3568, 0.3209], ["O", "2i", 0.2408, 0.1173, 0.0185], ["O", "2i", 0.2741, 0.3138, 0.6346], ["O", "2i", 0.2756, 0.8153, 0.6274], ["O", "2i", 0.3243, 0.2898, 0.0887], ["O", "2i", 0.3624, 0.7981, 0.0747], ["O", "2i", 0.3814, 0.554, 0.1672], ["O", "2i", 0.3953, 0.0429, 0.1674], ["O", "2i", 0.4039, 0.6351, 0.939], ["O", "2i", 0.4217, 0.5838, 0.6215], ["O", "2i", 0.4371, 0.0916, 0.6162], ["O", "2i", 0.4831, 0.2482, 0.7308], ["O", "2i", 0.4957, 0.2475, 0.3013]], "relaxed_in": "r²SCAN", "starting_structure": "a calculated one from the Materials Project"}, "ground_state": {"method": "r²SCAN", "program": "our DFT code", "energy_above_hull_meV_per_atom": 0, "magnetic_order": "none"}, "notes_on_the_results": {"notes": ["VASP then ran DD-RSH-CAM on seven of the defect's structures and on the perfect cell, with the atoms held. Those are the states that were stable in r²SCAN or might become so, and the hybrid hasn't tested any other charge. The valence-band top is the perfect cell's highest level, moved by r²SCAN's step from its k-point to the true top, and the gap of 8.6 eV is DD-RSH-CAM's by our DFT code. DD-RSH-CAM's share of exact exchange falls from 100% at short range to 36% at long range, which is the inverse of the crystal's electronic permittivity, and is half way between at 0.3 Å.", "As the Fermi level rises through the gap, the defect's charge seems to go from +2 to 0, then −1, then −3. (+2/0) lies 4.81 eV above the valence-band top and 3.83 eV below the conduction-band bottom. It takes more than one electron at once (negative U), and there the charge +1 lies 0.22 eV higher. (0/−1) lies 7.81 eV above the valence-band top and 0.83 eV below the conduction-band bottom. (−1/−3) isn't settled, and came out 8.22 eV above the valence-band top and 0.42 eV below the conduction-band bottom. It takes more than one electron at once, but there the charge −2 lies 0.04 eV higher, so near that a negative U isn't shown.", "Counting from the valence-band top, the study from r²SCAN's energies, in HSE06's gap of 6.2 eV, has (+2/0) at 3.00 eV; (0/−1) at 6.06 eV. That puts (+2/0) 3.24 eV and (0/−1) 0.19 eV below HSE06's conduction-band bottom.", "At a charge of +2, one O atom nearby moves 1.0 Å, to lie between two empty sites, and then has 1 B at 1.39 Å and 1 Al at 1.75 Å. At a charge of 0, its nearest B (at first 1.37 Å away) moves about 0.3 Å inwards. At a charge of −1, with one unpaired electron and 45% of the atoms' spin on one B, its nearest B (at first 1.37 Å away) moves about 0.15 Å inwards. At a charge of −3, with one unpaired electron and 38% of the atoms' spin on one Ba and one B, one O atom nearby moves 1.0 Å away from the site, and then has 1 B at 1.34 Å, while one other O atom moves 0.8 Å away from the site.", "At a charge of −3, DD-RSH-CAM leaves a force of 1.0 eV/Å, net of any in the perfect cell, on an atom, so that state might gain up to some tenths of an eV by relaxing.", "At a charge of −3 the defect has more electrons than its kind usually holds. The extra electrons may be trapped on the host's atoms beside it, and no run shows whether they would be lower if trapped far away.", "In the study in r²SCAN, the last electron at a charge of −1 is bound hardly more deeply, if at all, than one that traps itself in the perfect crystal, which gains 0.33 eV with its self-interaction avoided. So it may belong or pass to the host, and that charge may not be stable. In our tests on nine oxides of Zn, Cd or main-group metals, DD-RSH-CAM's gap was always wider than the measured one, by 0.7 eV on average. So this gap may be too wide, and levels may lie nearer one edge or both than is given."]}, "run_times": {"this_property": ["Our DFT code, r²SCAN DFPT permittivity and Born charges with their ground state (71 atoms, 12 k-points, further k-points of its own for the field's response): 94 s on 16 vCPUs (Intel Xeon).", "Our DFT code, RPA@r²SCAN dielectric matrix at one q-point with its ground state (71 atoms, 1 k-point, 3,876 empty bands, 100 eV screening cutoff): 5.8 min on 16 vCPUs (Intel Xeon).", "Our DFT code, DD-RSH-CAM single point (71 atoms, 6 k-points): 5.0 min on 32 vCPUs (AMD EPYC).", "Our DFT code, DD-RSH-CAM's screened stand-in single point with band energies (71 atoms, 6 k-points, bands at 3 k-points): 11 min on 32 vCPUs (Intel Xeon).", "Our DFT code, r²SCAN single point (71 atoms, 12 k-points): 17 s on 16 vCPUs (AMD EPYC).", "Our DFT code, HSE06 single point with band energies (71 atoms, 6 k-points, bands at 3 k-points): 6.1 min on 32 vCPUs (AMD EPYC).", "Our DFT code, r²SCAN single point with band energies (71 atoms, 36 k-points, bands at 4 k-points): 32 s on 16 vCPUs (AMD EPYC).", "Our DFT code, r²SCAN DFPT Γ-point phonons, permittivity and Born charges with their ground state (71 atoms, 12 k-points, further k-points of its own for the field's response): 5.9 min on 16 vCPUs (AMD EPYC).", "pydefect, finite-size charge corrections, 27 runs: 2 to 5 s each on 4 vCPUs (AMD EPYC), summing to 70 s.", "Its runs, timed or not, include those on the perfect crystal, and the semilocal search for the defect's structures."]}}